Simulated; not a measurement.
{"formula": "LaZn", "space_group": "Pm-3m", "property": "orbital make-up of the electronic states", "method": {"name": "r²SCAN, with Löwdin's projections of the states", "program": "our DFT code", "known_error": "In our tests on 61 crystals, our DFT code and VASP agreed within 0.05 eV on a centre and 1 point on a share nine times in ten, but another choice of orbitals often changes a share by 10 to 60% of itself, and typically moves a centre by 0.1 eV, or by 0.3 for an early metal's d and 0.7 for a metal's p."}, "notes": ["Our DFT code projects the states on free atoms' orbitals, made orthogonal by Löwdin's method, and our own script averages over energy, so counts and shares are approximate.", "A shell's centre is the mean energy of the middle 80% of its filled states, over all its element's atoms, and its marks are the means around their 10% and 90% points. Its count includes its share of the bonds, so a formally empty shell has one too.", "In our tests against measurement (in arXiv:1505.05245 and arXiv:2007.11150), r²SCAN put the d states of Zn and Cd 1.6 to 3.2 eV too high.", "Energies are from the Fermi level, and states are counted down to −12 eV, or −17 for La 5d and Zn 3d. A shell may have gaps between its marks, so its centre is a mean and needn't be a level. Weight in a distant band can pull a mark far out, and the centre too.", "Densities of states are of both spins, and are converged to about 5%, except beside narrow peaks and in dips. Those at the Fermi level are averaged over about 0.1 eV, so beside a steep edge they take in its tail.", "The rest of the states lies in shells that aren't named, such as most elements' outer s, or in no orbital, as between the atoms. Most metals' empty p shells aren't projected on, so their neighbours' counts and shares take in part of that weight.", "The d shell of La is wide enough to take in part of the neighbours' states, so its weight in the filled states and at the Fermi level can be too high.", "The f shell of La is empty in the free atom, so its count is mixed in from other states, and its weight in the filled states and at the Fermi level depends much on the projection."], "structure": {"cell": {"a": 3.753}, "sites": [["La", "1a", 0, 0, 0], ["Zn", "1b", 0.5, 0.5, 0.5]], "relaxed_in": "r²SCAN", "starting_structure": "a measured one from the Crystallography Open Database"}, "values": {"filled_shells": {"La 5d": {"electrons_per_atom": 2.7, "centre_eV": -1.57, "lower_mark_eV": -4.3, "upper_mark_eV": -0.2}, "La 4f": {"electrons_per_atom": 0.2, "centre_eV": -0.96, "lower_mark_eV": -3.9, "upper_mark_eV": -0.1}, "Zn 3d": {"electrons_per_atom": 9.9, "centre_eV": -7.19, "lower_mark_eV": -7.3, "upper_mark_eV": -7.1}}, "states_at_the_fermi_level_per_eV_per_atom": 0.98, "mean_states_per_eV_per_atom_in_ranges_from_the_fermi_level": {"−1.5 to 0 eV": 0.84, "−0.3 to 0 eV": 0.94, "0 to 0.3 eV": 1.14, "0 to 1.5 eV": 1.04}, "shares_at_the_fermi_level_percent": {"La 5d": 76, "La 4f": 7, "Zn 3d": 1, "the rest": 16}, "states_at_the_fermi_level_per_eV_per_atom_of_its_element": {"La 5d": 1.49, "La 4f": 0.14, "Zn 3d": 0.019}}, "ground_state": {"method": "r²SCAN", "program": "our DFT code", "energy_above_hull_meV_per_atom": 0, "magnetic_order": "none"}, "notes_on_the_results": {"notes": ["Within 1.5 eV of the Fermi level the density of states, per eV and atom and averaged over about 0.1 eV, is highest (2.25) at +1.20 eV. Within 1.5 eV of the Fermi level it is lowest (0.16) at +0.65 eV."]}, "run_times": {"this_property": ["Our DFT code, r²SCAN single point with density of states (2 atoms, 10×10×10 k-mesh, 18×18×18 k-mesh for the density of states): 4 s on 4 vCPUs (AMD EPYC)."]}}